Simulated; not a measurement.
{"formula": "C15H14InNOS", "space_group": "P-1", "property": "Bader charges", "method": {"name": "r²SCAN+rVV10, with Bader's analysis of the density", "program": "our DFT code", "known_error": "In our tests on over 100 crystals, our DFT code's and VASP's mean charges of an element differed by 0.01 e in the median, and by about 0.3 e at most, in perchlorates, where our DFT code's match a calculation with all the electrons."}, "notes": ["Sites are numbered by element in the order of the structure's list, and are given only where an element's atoms differ by 0.05 e or more.", "A Bader charge is not an oxidation state: in a salt it's usually smaller, and in an alloy it also counts how the atoms share the space.", "Our own script averages the atoms' charges, and gives any maximum of the density on a bond between two like atoms of a non-metal or metalloid to those atoms.", "The remaining notes are on the crystal's structure and ground state.", "In a crystal of molecules, the gap in r²SCAN+rVV10 was typically 35 to 45% narrower than by G₀W₀ in our tests."], "values": {"mean_charges_e": {"N": -1.34, "H": 0.03, "In": 1.51, "C": 0.03, "O": -1.28, "S": 0.25}, "charges_of_unlike_sites_e": {"H1": 0.05, "H2": 0.03, "H3": 0.02, "H4": 0.0, "H5": 0.0, "H6": 0.05, "H7": 0.02, "H8": 0.04, "H9": 0.0, "H10": 0.01, "H11": 0.05, "H12": 0.06, "H13": 0.0, "H14": 0.07, "C1": -0.04, "C2": -0.05, "C3": 0.72, "C4": -0.01, "C5": -0.41, "C6": 0.01, "C7": -0.04, "C8": 0.5, "C9": 0.47, "C10": -0.03, "C11": -0.41, "C12": -0.22, "C13": -0.02, "C14": 0.01, "C15": -0.02}, "mean_basin_volumes_Å3": {"N": 13.5, "H": 6.8, "In": 16.4, "C": 11.0, "O": 15.2, "S": 25.1}}, "structure": {"cell": {"a": 7.558, "b": 9.391, "c": 10.275, "alpha": 70.82, "beta": 88.87, "gamma": 75.09}, "sites": [["N", "2i", 0.2213, 0.0835, 0.1235], ["H", "2i", 0.0932, 0.6143, 0.4938], ["H", "2i", 0.0666, 0.1015, 0.5652], ["H", "2i", 0.1039, 0.4872, 0.3212], ["H", "2i", 0.1029, 0.8233, 0.6636], ["H", "2i", 0.1779, 0.6195, 0.6933], ["H", "2i", 0.2091, 0.9543, 0.7982], ["H", "2i", 0.2353, 0.6951, 0.818], ["H", "2i", 0.2758, 0.0687, 0.3936], ["H", "2i", 0.3825, 0.4421, 0.2196], ["H", "2i", 0.4014, 0.432, 0.0506], ["H", "2i", 0.3947, 0.407, 0.4814], ["H", "2i", 0.4563, 0.8311, 0.5738], ["H", "2i", 0.4817, 0.26, 0.1948], ["H", "2i", 0.4291, 0.4136, 0.7186], ["In", "2i", 0.1091, 0.3303, 0.1475], ["C", "2i", 0.0274, 0.682, 0.3915], ["C", "2i", 0.0337, 0.6102, 0.2935], ["C", "2i", 0.0456, 0.3096, 0.8429], ["C", "2i", 0.0622, 0.1597, 0.6409], ["C", "2i", 0.1282, 0.7078, 0.7421], ["C", "2i", 0.1361, 0.1467, 0.876], ["C", "2i", 0.1418, 0.078, 0.7725], ["C", "2i", 0.2234, 0.047, 0.0105], ["C", "2i", 0.3194, 0.9618, 0.2346], ["C", "2i", 0.3398, 0.9644, 0.3685], ["C", "2i", 0.3755, 0.3701, 0.1564], ["C", "2i", 0.402, 0.8243, 0.2052], ["C", "2i", 0.4417, 0.831, 0.4692], ["C", "2i", 0.5064, 0.6909, 0.3058], ["C", "2i", 0.4748, 0.3042, 0.5618], ["O", "2i", 0.0325, 0.388, 0.9295], ["S", "2i", 0.3505, 0.8537, 0.034]], "relaxed_in": "r²SCAN+rVV10", "starting_structure": "a measured one from the Crystallography Open Database"}, "ground_state": {"method": "r²SCAN+rVV10", "program": "our DFT code", "energy_above_hull_meV_per_atom": 206, "magnetic_order": "none"}, "notes_on_the_results": {"notes": ["The remaining notes are on the crystal's structure and ground state.", "Its volume ends 10% smaller and its cell's b ends 6% shorter than in the measured structure from which it began. The calculation leaves out thermal and zero-point expansion."]}, "run_times": {"this_property": ["Our DFT code, r²SCAN+rVV10 single point with Bader charges (66 atoms, 60 k-points): 38 s on 16 vCPUs (Intel Xeon)."]}}